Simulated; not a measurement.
{"formula": "Zr2Zn2InGa", "space_group": "P-6m2", "property": "plasma frequency and Fermi velocity", "method": {"name": "r²SCAN", "program": "The DFT code and BoltzTraP2 26.3.1", "known_error": "In our tests on 28 metals, its plasma frequencies missed the measured ones by 13% in the median and were mostly too high, most of all in the magnets Fe and FeSn, at 1.7 and 2.6 times the measured."}, "notes": ["BoltzTraP2 interpolated the bands from 384 irreducible k-points. The sums over the Fermi surface are at 300 K, without spin–orbit coupling. The plasma frequency is Drude's, unscreened. All electrons are taken to have one mean free path λ, which isn't calculated. Correlations that make electrons heavier are left out."], "structure": {"cell": {"a": 4.414, "c": 6.506}, "sites": [["Zr", "2g", 0, 0, 0.2412], ["Zn", "1c", "1/3", "2/3", 0], ["Zn", "1f", "2/3", "1/3", 0.5], ["In", "1d", "1/3", "2/3", 0.5], ["Ga", "1e", "2/3", "1/3", 0]], "relaxed_in": "r²SCAN", "starting_structure": "a calculated one from the Open Quantum Materials Database"}, "values": {"plasma_frequency_eV": 3.26, "rms_fermi_velocity_1e5_m_per_s": 4.54, "resistivity_times_mean_free_path_1e-16_ohm_m2": 22.3, "lowest_plasma_frequency_eV": 2.41, "highest_plasma_frequency_eV": 4.51, "resistivity_times_mean_free_path_along_best_axis_1e-16_ohm_m2": 12.6, "resistivity_times_mean_free_path_along_worst_axis_1e-16_ohm_m2": 36.3}, "ground_state": {"method": "r²SCAN", "program": "dft", "energy_above_hull_meV_per_atom": 49, "magnetic_order": "none"}, "notes_on_the_results": {"notes": ["The plasma frequency is 2.41 eV in the ab plane and 4.51 along c, with a root mean square of 3.26. On their own k-mesh, these sums have 0.36 states per eV and atom at the Fermi level.", "The resistivity times λ is 36.3 × 10⁻¹⁶ Ω m² in the ab plane and 12.6 along c, with a harmonic mean of 22.3."]}, "run_times": {"this_property": ["r²SCAN single point with band energies, 4 runs (6 atoms, 486 k-points): from 22 s (bands at 320 k-points) to 50 s (bands at 162 k-points) on 4 vCPUs, summing to 2.1 min.", "r²SCAN single point with band energies (6 atoms, 486 k-points, bands at 384 k-points): 9 s on 16 vCPUs (AMD EPYC).", "BoltzTraP2, band interpolation and Boltzmann transport, 3 runs (6 atoms, 5 bands): from 6 s (162 irreducible k-points) to 7 s (384 irreducible k-points) on 4 vCPUs (AMD EPYC), summing to 20 s.", "Together these used 12 vCPU-minutes."]}}